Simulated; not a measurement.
{"formula": "YAgS2", "space_group": "Imma", "property": "band gap", "method": {"name": "HSE06, without phonons or spin–orbit coupling, but for the values that name the coupling", "program": "dft", "known_error": "In our tests on 80 compounds of Cu or Ag, HSE06 missed the measured gap by 0.35 eV on average, and was usually too narrow."}, "notes": ["Coordinates of k are in the reciprocal axes of the conventional cell."], "caution": "The crystal's structure or ground state is in some doubt; see the notes after the results.", "structure": {"cell": {"a": 5.418, "b": 5.436, "c": 11.997}, "sites": [["Ag", "4e", 0, 0.25, 0.1549], ["Y", "4e", 0, 0.25, 0.6254], ["S", "4e", 0, 0.25, 0.396], ["S", "4e", 0, 0.25, 0.853]], "relaxed_in": "r²SCAN", "starting_structure": "a calculated one from the Alexandria database"}, "values": {"band_gap_eV": 1.79, "gap_type": "indirect", "valence_top_at": "zone-boundary point k = (0.5, 0.5, 0)", "conduction_bottom_at": "Γ", "least_direct_gap_eV": 3.19, "least_direct_gap_at": "Γ", "band_gap_with_spin_orbit_eV": 1.78}, "ground_state": {"method": "r²SCAN", "program": "dft", "energy_above_hull_meV_per_atom": 24, "band_gap_eV": 1.22, "magnetic_order": "none"}, "notes_on_the_results": {"notes": ["The gap with spin–orbit coupling is HSE06's, less the 0.01 eV that the coupling takes from the gap in r²SCAN on this structure.", "The remaining notes are on the crystal's structure and ground state.", "The crystal lies 24 meV per atom above another structure of this formula, one built by analogy with a form of YCuS₂, in space group Pnma."]}, "run_times": {"this_property": ["HSE06 single point with band energies (8 atoms, 75 k-points, bands at 4 k-points): 26 s on 16 vCPUs (Intel Xeon).", "r²SCAN+SOC single point with band energies (8 atoms, 72 k-points, with a search for the band edges over many further k-points): 7 s on 16 vCPUs (Intel Xeon).", "Together these used 8.8 vCPU-minutes.", "Of these, the runs added for a study of the band edges with spin–orbit coupling (methods run: r²SCAN+SOC) used 1.9 vCPU-minutes.", "A calculation may also rest on runs that weren't added for it."]}}